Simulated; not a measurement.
{"formula": "BaAg2GeTeSe3", "space_group": "P1", "property": "spontaneous polarisation and its reversal", "method": {"name": "r²SCAN+rVV10, with a search for a non-polar structure from which the Berry phase could be followed, at 0 K", "program": "The DFT code, with our own scripts for that search", "known_error": "The error of these figures isn't known, since our tests against measurement counted no such run."}, "notes": ["Of five far references that were found, DFT was given only the two that a learned potential, PET-OMat, chose after relaxing each itself. No value here is the potential's.", "References were sought only in the crystal's primitive cell. An antipolar order that needs a larger cell wasn't tried, and could lie far lower, even below the crystal.", "The search can miss a real ferroelectric, as in our tests it did NaNO₂, which reverses by turning its groups.", "The values leave out spin–orbit coupling.", "The remaining notes are on the crystal's structure and ground state.", "r²SCAN+rVV10 puts Cu's and Ag's filled d levels too high, so such a compound's gap is typically 0.6 to 1.1 eV too narrow, and can close."], "caution": "Some of these results are doubtful; see the notes after them.", "values": {"spontaneous_polarisation_μC_per_cm2": null, "switching_barrier_upper_bound_meV_per_atom": null, "polar_well_depth_upper_bound_meV_per_atom": null, "ideal_switching_field_upper_bound_MV_per_cm": null}, "structure": {"cell": {"a": 6.522, "b": 6.582, "c": 6.675, "alpha": 112.35, "beta": 114.11, "gamma": 100.65}, "sites": [["Ag", "1a", 0, 0, 0], ["Ag", "1a", 0.379, 0.3477, 0.0063], ["Ba", "1a", 0.2007, 0.6664, 0.531], ["Ge", "1a", 0.6655, 0.1412, 0.4871], ["Te", "1a", 0.0247, 0.5168, 0.9044], ["Se", "1a", 0.3093, 0.1692, 0.486], ["Se", "1a", 0.6575, 0.1313, 0.1251], ["Se", "1a", 0.7137, 0.8003, 0.5051]], "relaxed_in": "r²SCAN+rVV10", "starting_structure": "a calculated one from the Open Quantum Materials Database"}, "ground_state": {"method": "r²SCAN+rVV10", "program": "dft", "energy_above_hull_meV_per_atom": 25, "magnetic_order": "none"}, "notes_on_the_results": {"notes": ["This run failed a check, so its figures are only in these notes, as calculated, and aren't given as values. The non-polar structure that was found is so distant that, without a firm path to it, it says little of the polar well.", "No polarisation or barrier is given. The reference is a non-polar structure halfway to the reversed crystal, but it has no gap, or one under 0.15 eV, in r²SCAN+rVV10 (whose gaps are usually too narrow). Each atom is taken straight to a nearby place of its kind in the reversed copy, so routes on which a group turns far, and most on which layers slide, aren't tried.", "Relaxed with its symmetry held, the reference has space group C2/m, and came out 361 meV per atom above the crystal.", "With its own axes and origin, it has a = 7.725 Å, b = 10.531 Å, c = 6.319 Å and beta = 123.51°, with Ag at 4g (0, 0.2428, 0), Ba at 2c (0, 0, 0.5), Ge at 2d (0, 0.5, 0.5), Te at 2b (0, 0.5, 0), Se at 2a (0, 0, 0) and Se at 4f (0.25, 0.25, 0.5).", "The reference lies so high that it says little of how firmly the crystal is polar, and no depth is given for the polar well.", "The search found only far references, which take a large shear, or a shift of over 1.2 Å for some atom or 0.56 Å as a root mean square. A real crystal may well not switch by so long a route."]}, "run_times": {"this_property": ["The learned potential PET-OMat, screening of polarisation-switching paths (8 atoms, 5 paths): 20 s on 4 vCPUs (AMD EPYC).", "r²SCAN+rVV10 relaxation, 6 runs (8 atoms): from 21 s (180 k-points, 7 steps) to 47 s (448 k-points, 6 steps) on 16 vCPUs (AMD EPYC), summing to 3.2 min.", "r²SCAN+rVV10 single point (8 atoms, 432 k-points): 19 s on 16 vCPUs (AMD EPYC).", "Together these used 58 vCPU-minutes."]}}